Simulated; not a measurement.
{"formula": "Y4Co3Ni", "space_group": "Pmm2", "property": "electric field gradients and quadrupole couplings", "method": {"name": "r²SCAN", "program": "our DFT code", "known_error": "In our tests on 74 crystals, none a known magnet or with a U, 83 quadrupole couplings lay typically 10% from the measured ones, but small ones can be far off, and in four salts with nearly degenerate d orbitals Fe's Mössbauer splittings were mostly 1.6 to 3 times too large."}, "notes": ["The gradients are for atoms at rest. Vzz is the tensor's principal value of largest size. A coupling is the size of eQVzz/h, for the isotope's tabulated quadrupole moment Q (Stone, IAEA, INDC(NDS)-0833, 2021). A site's number counts its element's sites in the structure's order.", "The gradient at Ni is less sure than the known error says. In our repeats of gradients over 0.3 × 10²¹ V/m² that passed our other checks, our DFT code's and VASP's sizes differed by over a quarter at 17 of 48 sites of Ni and 12 of 44 of Ir, against 4% of all others.", "The gradients are those of the magnetic state, whose order, uneven filling of the orbitals or slight distortion can give a site a gradient or an asymmetry that the structure's symmetry forbids. Where it makes a site's atoms differ, the largest is given. An NQR line leaves out the hyperfine field of that order, which would split it.", "The remaining notes are on the crystal's structure and ground state.", "r²SCAN puts the magnetic metals Cr, Fe and Co too low in energy beside many of their compounds, so one that has been made can seem unstable, most of all where that element is among its competing phases.", "r²SCAN can give a metal moments that are too large, or that the real one lacks, and can choose the wrong order."], "caution": "Some of these results are doubtful; see the notes after them.", "values": {"sites": {"Y1": {"Vzz_1e21_V_per_m2": -3.13, "asymmetry": 0.38}, "Y2": {"Vzz_1e21_V_per_m2": -1.71, "asymmetry": 0.77}, "Y3": {"Vzz_1e21_V_per_m2": 1.86, "asymmetry": 0.61}, "Y4": {"Vzz_1e21_V_per_m2": -1.52, "asymmetry": 0.11}, "Co1": {"Vzz_1e21_V_per_m2": -3.76, "asymmetry": 0.45, "Vzz_axis": "at 60° to its shortest bond (to Co)", "isotope": "59Co", "quadrupole_coupling_size_MHz": 38.1, "highest_NQR_line_MHz": 8.0}, "Co2": {"Vzz_1e21_V_per_m2": 1.74, "asymmetry": 0.54, "Vzz_axis": "along a", "isotope": "59Co", "quadrupole_coupling_size_MHz": 17.7, "highest_NQR_line_MHz": 3.67}, "Co3": {"Vzz_1e21_V_per_m2": -3.82, "asymmetry": 0.44, "Vzz_axis": "along c", "isotope": "59Co", "quadrupole_coupling_size_MHz": 38.7, "highest_NQR_line_MHz": 8.14}, "Ni": {"Vzz_1e21_V_per_m2": 1.88, "asymmetry": 0.56, "isotope": "61Ni", "quadrupole_coupling_size_MHz": 7.36, "highest_NQR_line_MHz": 3.87}}}, "structure": {"cell": {"a": 3.862, "b": 4.035, "c": 10.63}, "sites": [["Y", "1a", 0, 0, 0], ["Y", "1b", 0, 0.5, 0.4969], ["Y", "1c", 0.5, 0, 0.2833], ["Y", "1d", 0.5, 0.5, 0.7828], ["Co", "1a", 0, 0, 0.6956], ["Co", "1b", 0, 0.5, 0.2022], ["Co", "1c", 0.5, 0, 0.5891], ["Ni", "1d", 0.5, 0.5, 0.0745]], "relaxed_in": "r²SCAN", "starting_structure": "a calculated one from the Alexandria database"}, "ground_state": {"method": "r²SCAN", "program": "our DFT code", "energy_above_hull_meV_per_atom": 39, "magnetic_order": "antiferromagnetic"}, "notes_on_the_results": {"notes": ["By Löwdin's projections, Co1's d orbitals hold 7.86 electrons, and dxy + dx²−y² − (dxz + dyz)/2 − dz² is −0.10, with z along the axis of Vzz; Co2's d orbitals hold 7.90 electrons, and dxy + dx²−y² − (dxz + dyz)/2 − dz² is +0.13, with z along the axis of Vzz; Co3's d orbitals hold 7.87 electrons, and dxy + dx²−y² − (dxz + dyz)/2 − dz² is −0.12, with z along the axis of Vzz. These counts move charge from anions to cations, so they compare only between sites with like neighbours, and to about 0.03 electron. A positive imbalance makes Vzz more positive, but uneven p orbitals, which aren't counted, often outweigh it.", "At Y1, Y2, Y3, Y4 and Ni, a coarser mesh of k-points may change the gradient by up to a quarter, or by 0.04 × 10²¹ V/m² where it is small.", "The remaining notes are on the crystal's structure and ground state.", "In its magnetic order, a distortion shifts atoms by up to 0.02 Å, which is averaged out in the structure that is given."]}, "run_times": {"this_property": ["Our DFT code, r²SCAN single point with electric field gradients, 2 runs (16 atoms, spin-polarised): 85 s (264 k-points) and 2.7 min (528 k-points) on 16 vCPUs (AMD EPYC).", "Our DFT code, r²SCAN single point (16 atoms, 300 k-points, spin-polarised): 2.5 min on 16 vCPUs (AMD EPYC).", "Together these used 1.8 vCPU-hours."]}}